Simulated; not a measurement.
{"series": "Ions by the loss of I from SiMeIₙ, in the gas", "what_changes": "the number of I ligands, n", "about": "These values are gathered from the members' own records, and the series may have further members that aren't given here. A pair of members is compared in the methods that have both. The methods disagree on it if two put it in opposite orders, each by more than any stated margin, and it's otherwise too close to tell if one is within that margin. Signs are counted likewise. A percentage is null where the mean size is within the margin. Agreement between methods doesn't show that they're right.", "quantities": [{"quantity": "the threshold at 0 K of dissociative attachment, with the electron on what is lost, in eV", "methods_and_checks": ["A threshold is the least energy that an electron has to bring for the parts at rest, with no barrier or resonance calculated, and a negative one means that the step gives out energy. Single points in PySCF, in a triple-zeta basis with diffuse functions (quadruple zeta for CCSD(T)), on ωB97X-D3(BJ) structures, with a shared spin–orbit shift and, unless the value is vertical, zero-point energy. A member may never have been made. Each ion has the lowest form that any start reached. Other isomers weren't searched for, and may lie lower. Thresholds of attachment aren't checked against measurements."], "members": [{"member": "e⁻ + SiMeI → SiMe + I⁻", "ωB97M-V": 0.14, "PBE0-D3(BJ)": 0.14, "r²SCAN-D4": 0.07, "B2GP-PLYP-D3(BJ)": 0.15, "CCSD(T)": 0.07}, {"member": "e⁻ + SiMeI2 → SiMeI + I⁻", "ωB97M-V": -1.17, "PBE0-D3(BJ)": -0.8, "r²SCAN-D4": -0.76, "B2GP-PLYP-D3(BJ)": -0.9, "CCSD(T)": -1.1}, {"member": "e⁻ + SiMeI3 → SiMeI2 + I⁻", "ωB97M-V": 0.11, "PBE0-D3(BJ)": 0.05, "r²SCAN-D4": -0.08, "B2GP-PLYP-D3(BJ)": 0.13, "CCSD(T)": 0.05}], "agreement": {"margin": 0.05, "all methods": {"on_each_member's_sign": {"agree": 2, "disagree": 1}, "on_each_pair's_order": {"agree": 2, "disagree": 0, "too_close_to_tell": 1}}, "PBE0-D3(BJ) against ωB97M-V": {"on_each_member's_sign": {"agree": 2, "disagree": 0, "too_close_to_tell": 1}, "on_each_pair's_order": {"agree": 2, "disagree": 0, "too_close_to_tell": 1}, "mean_difference": 0.103, "mean_absolute_difference_as_percent_of_the_mean_size": 30.3, "mean_absolute_difference_in_changes_between_members_as_percent_of_their_mean_size": 32.8}, "r²SCAN-D4 against ωB97M-V": {"on_each_member's_sign": {"agree": 2, "disagree": 1}, "on_each_pair's_order": {"agree": 2, "disagree": 0, "too_close_to_tell": 1}, "mean_difference": 0.05, "mean_absolute_difference_as_percent_of_the_mean_size": 47.2, "mean_absolute_difference_in_changes_between_members_as_percent_of_their_mean_size": 45.8}, "B2GP-PLYP-D3(BJ) against ωB97M-V": {"on_each_member's_sign": {"agree": 3, "disagree": 0}, "on_each_pair's_order": {"agree": 2, "disagree": 0, "too_close_to_tell": 1}, "mean_difference": 0.1, "mean_absolute_difference_as_percent_of_the_mean_size": 21.1, "mean_absolute_difference_in_changes_between_members_as_percent_of_their_mean_size": 19.8}, "CCSD(T) against ωB97M-V": {"on_each_member's_sign": {"agree": 2, "disagree": 0, "too_close_to_tell": 1}, "on_each_pair's_order": {"agree": 2, "disagree": 0, "too_close_to_tell": 1}, "mean_difference": -0.02, "mean_absolute_difference_as_percent_of_the_mean_size": 14.1, "mean_absolute_difference_in_changes_between_members_as_percent_of_their_mean_size": 10.7}}}, {"quantity": "the threshold at 0 K of dissociative ionisation, in eV", "methods_and_checks": ["A threshold is the least energy that an electron has to bring for the parts at rest, with no barrier or resonance calculated, and a negative one means that the step gives out energy. Single points in PySCF, in a triple-zeta basis with diffuse functions (quadruple zeta for CCSD(T)), on ωB97X-D3(BJ) structures, with a shared spin–orbit shift and, unless the value is vertical, zero-point energy. A member may never have been made. Each ion has the lowest form that any start reached. Other isomers weren't searched for, and may lie lower. The check that follows covers only the members that are marked as within it. On 16 measured thresholds of dissociative ionisation (of halomethanes, three hydrides and three carbonyls), ωB97M-V is off by a mean of 0.25 eV (2.1%), which passes the limit of 3% that was set beforehand, as do its trends."], "members": [{"member": "e⁻ + SiMeI → SiMe⁺ + I + 2 e⁻", "ωB97M-V": 9.85, "PBE0-D3(BJ)": 10.2, "r²SCAN-D4": 10.25, "B2GP-PLYP-D3(BJ)": 10.02, "CCSD(T)": 10.02}, {"member": "e⁻ + SiMeI2 → SiMeI⁺ + I + 2 e⁻", "ωB97M-V": 10.06, "PBE0-D3(BJ)": 10.28, "r²SCAN-D4": 10.24, "B2GP-PLYP-D3(BJ)": 10.17, "CCSD(T)": 10.14}, {"member": "e⁻ + SiMeI3 → SiMeI2⁺ + I + 2 e⁻", "ωB97M-V": 9.94, "PBE0-D3(BJ)": 10.03, "r²SCAN-D4": 9.96, "B2GP-PLYP-D3(BJ)": 9.94, "CCSD(T)": 9.94}], "agreement": {"margin": 0.05, "all methods": {"on_each_member's_sign": {"agree": 3, "disagree": 0}, "on_each_pair's_order": {"agree": 1, "disagree": 1, "too_close_to_tell": 1}}, "PBE0-D3(BJ) against ωB97M-V": {"on_each_member's_sign": {"agree": 3, "disagree": 0}, "on_each_pair's_order": {"agree": 2, "disagree": 1}, "mean_difference": 0.22, "mean_absolute_difference_as_percent_of_the_mean_size": 2.2, "mean_absolute_difference_in_changes_between_members_as_percent_of_their_mean_size": 123.8}, "r²SCAN-D4 against ωB97M-V": {"on_each_member's_sign": {"agree": 3, "disagree": 0}, "on_each_pair's_order": {"agree": 1, "disagree": 1, "too_close_to_tell": 1}, "mean_difference": 0.2, "mean_absolute_difference_as_percent_of_the_mean_size": 2.0, "mean_absolute_difference_in_changes_between_members_as_percent_of_their_mean_size": 181.0}, "B2GP-PLYP-D3(BJ) against ωB97M-V": {"on_each_member's_sign": {"agree": 3, "disagree": 0}, "on_each_pair's_order": {"agree": 2, "disagree": 1}, "mean_difference": 0.0933, "mean_absolute_difference_as_percent_of_the_mean_size": 0.9, "mean_absolute_difference_in_changes_between_members_as_percent_of_their_mean_size": 81.0}, "CCSD(T) against ωB97M-V": {"on_each_member's_sign": {"agree": 3, "disagree": 0}, "on_each_pair's_order": {"agree": 2, "disagree": 1}, "mean_difference": 0.0833, "mean_absolute_difference_as_percent_of_the_mean_size": 0.8, "mean_absolute_difference_in_changes_between_members_as_percent_of_their_mean_size": 81.0}}}, {"quantity": "the threshold at 0 K of dissociative attachment, with the electron on what remains, in eV", "methods_and_checks": ["A threshold is the least energy that an electron has to bring for the parts at rest, with no barrier or resonance calculated, and a negative one means that the step gives out energy. Single points in PySCF, in a triple-zeta basis with diffuse functions (quadruple zeta for CCSD(T)), on ωB97X-D3(BJ) structures, with a shared spin–orbit shift and, unless the value is vertical, zero-point energy. A member may never have been made. Each ion has the lowest form that any start reached. Other isomers weren't searched for, and may lie lower. Thresholds of attachment aren't checked against measurements."], "members": [{"member": "e⁻ + SiMeI → SiMe⁻ + I", "ωB97M-V": 2.36, "PBE0-D3(BJ)": 2.21, "r²SCAN-D4": 2.08, "B2GP-PLYP-D3(BJ)": 2.32, "CCSD(T)": 2.18}, {"member": "e⁻ + SiMeI2 → SiMeI⁻ + I", "ωB97M-V": 0.65, "PBE0-D3(BJ)": 0.89, "r²SCAN-D4": 0.88, "B2GP-PLYP-D3(BJ)": 0.85, "CCSD(T)": 0.64}, {"member": "e⁻ + SiMeI3 → SiMeI2⁻ + I", "ωB97M-V": 0.33, "PBE0-D3(BJ)": 0.55, "r²SCAN-D4": 0.53, "B2GP-PLYP-D3(BJ)": 0.52, "CCSD(T)": 0.35}], "agreement": {"margin": 0.05, "all methods": {"on_each_member's_sign": {"agree": 3, "disagree": 0}, "on_each_pair's_order": {"agree": 3, "disagree": 0}}, "PBE0-D3(BJ) against ωB97M-V": {"on_each_member's_sign": {"agree": 3, "disagree": 0}, "on_each_pair's_order": {"agree": 3, "disagree": 0}, "mean_difference": 0.103, "mean_absolute_difference_as_percent_of_the_mean_size": 18.3, "mean_absolute_difference_in_changes_between_members_as_percent_of_their_mean_size": 19.2}, "r²SCAN-D4 against ωB97M-V": {"on_each_member's_sign": {"agree": 3, "disagree": 0}, "on_each_pair's_order": {"agree": 3, "disagree": 0}, "mean_difference": 0.05, "mean_absolute_difference_as_percent_of_the_mean_size": 21.3, "mean_absolute_difference_in_changes_between_members_as_percent_of_their_mean_size": 25.1}, "B2GP-PLYP-D3(BJ) against ωB97M-V": {"on_each_member's_sign": {"agree": 3, "disagree": 0}, "on_each_pair's_order": {"agree": 3, "disagree": 0}, "mean_difference": 0.117, "mean_absolute_difference_as_percent_of_the_mean_size": 12.9, "mean_absolute_difference_in_changes_between_members_as_percent_of_their_mean_size": 11.8}, "CCSD(T) against ωB97M-V": {"on_each_member's_sign": {"agree": 3, "disagree": 0}, "on_each_pair's_order": {"agree": 3, "disagree": 0}, "mean_difference": -0.0567, "mean_absolute_difference_as_percent_of_the_mean_size": 6.3, "mean_absolute_difference_in_changes_between_members_as_percent_of_their_mean_size": 9.9}}}]}